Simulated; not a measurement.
{"formula": "U3O8(OH)2", "space_group": "P-1", "property": "phonon spectrum", "method": {"name": "harmonic phonons by finite displacements in r²SCAN", "program": "The DFT code for the forces and phonopy 4.13 for the interpolation, with our own scripts for the force constants and sums", "known_error": "In our tests of r²SCAN on insulators without moments, the highest optical frequency at Γ, without any longitudinal shift, was typically 1.3% from the measured one (91 crystals) and the entropy at 298 K 1.2% (62), with nine in ten within about 6 and 4%, but one soft polar mode was 30% too low."}, "notes": ["The force constants are from frozen waves at 8 distinct wavevectors, on a superlattice that is at least 11 Å across.", "The LO–TO splitting is from Born charges and ε∞ found by perturbation theory with r²SCAN.", "The optical frequencies at Γ are without the shift of the longitudinal modes.", "The sums over the modes are given whether or not the crystal survives to each temperature, and leave out anharmonicity and thermal expansion.", "An instability between the calculated wavevectors could be missed, as could a weak one to a uniform strain.", "The Debye temperature is that of a Debye spectrum with the same mean frequency, and can lie far from the usual one, which rests on the sound waves.", "The dispersion's lines are in the reciprocal axes of the conventional cell, and run from Γ up to the wave that doubles the primitive cell. A point with * is interpolated, which is least sure for the lowest branches, and can make a real mode imaginary. At ζ = 0 the longitudinal modes have their shift for that direction.", "Wavevectors q are in the reciprocal axes of the conventional cell.", "The vibrations are calculated without spin–orbit coupling, which can shift them with such heavy atoms.", "The remaining notes are on the crystal's structure and ground state.", "Where empty 5f levels set the gap, that in r²SCAN can be far narrower than a hybrid functional's, and we haven't tested it against measurement.", "With spin–orbit coupling a gap in r²SCAN is usually too narrow, so it needn't be nearer the real one than the gap without."], "caution": "The crystal's structure or ground state is in some doubt; see the notes after the results.", "structure": {"cell": {"a": 5.53, "b": 5.856, "c": 7.463, "alpha": 74.6, "beta": 72.29, "gamma": 73.58}, "sites": [["U", "1a", 0, 0, 0], ["U", "2i", 0.4487, 0.5616, 0.249], ["O", "2i", 0.0994, 0.9324, 0.2277], ["O", "2i", 0.2124, 0.3776, 0.3385], ["O", "2i", 0.3033, 0.6879, 0.9585], ["O", "2i", 0.3048, 0.6795, 0.5474], ["O", "2i", 0.3084, 0.2427, 0.851], ["H", "2i", 0.116, 0.7024, 0.5918]], "relaxed_in": "r²SCAN", "starting_structure": "a calculated one from the Materials Project"}, "values": {"has_imaginary_modes": false, "highest_frequency_cm-1": 3583, "optical_frequencies_at_gamma_cm-1": [89, 94, 95, 105, 118, 133, 139, 161, 172, 179, 184, 210, 221, 232, 237, 240, 246, 248, 264, 278, 291, 294, 313, 329, 365, 385, 409, 444, 488, 489, 521, 576, 673, 701, 767, 819, 849, 853, 883, 901, 3559, 3561], "highest_longitudinal_frequency_at_gamma_cm-1": 3583, "frequencies_at_zone_boundary_cm-1": {"q = (0, 0, 1/2)": [24, 38, 79, 81, 85, 98, 111, 116, 132, 143, 145, 167, 178, 191, 211, 225, 235, 237, 248, 248, 257, 275, 283, 287, 296, 328, 350, 363, 393, 448, 459, 486, 512, 518, 573, 661, 708, 815, 820, 850, 856, 898, 903, 3559, 3563], "q = (0, 1/2, 1/2)": [31, 40, 84, 86, 94, 107, 119, 120, 126, 151, 161, 165, 174, 182, 218, 221, 226, 232, 235, 242, 254, 263, 275, 286, 296, 319, 358, 373, 390, 420, 449, 521, 527, 538, 599, 693, 717, 787, 806, 858, 866, 881, 899, 3560, 3560], "q = (1/2, 1/2, 0)": [38, 42, 65, 92, 97, 109, 111, 134, 136, 147, 158, 163, 172, 189, 212, 224, 232, 234, 239, 250, 253, 254, 272, 277, 297, 313, 331, 364, 390, 413, 443, 495, 521, 527, 589, 707, 747, 769, 831, 872, 875, 881, 893, 3561, 3578], "q = (1/2, 1/2, 1/2)": [47, 64, 87, 88, 103, 112, 116, 119, 131, 138, 164, 167, 175, 185, 195, 220, 237, 238, 250, 250, 258, 260, 265, 282, 297, 326, 350, 351, 368, 429, 448, 498, 509, 532, 564, 711, 737, 788, 812, 869, 875, 884, 901, 3562, 3573], "q = (1/2, 0, 1/2)": [50, 64, 73, 83, 95, 106, 114, 119, 125, 138, 148, 163, 172, 200, 213, 215, 223, 231, 242, 247, 249, 266, 276, 285, 300, 319, 358, 386, 400, 426, 439, 477, 518, 544, 551, 704, 714, 802, 815, 862, 863, 890, 900, 3562, 3576], "q = (0, 1/2, 0)": [52, 54, 62, 80, 96, 97, 109, 115, 125, 147, 161, 170, 190, 204, 205, 216, 220, 224, 238, 247, 253, 262, 275, 298, 304, 316, 325, 379, 402, 407, 450, 494, 528, 558, 606, 690, 718, 799, 803, 856, 871, 879, 902, 3560, 3560], "q = (1/2, 0, 0)": [54, 61, 68, 76, 91, 105, 110, 116, 126, 145, 154, 163, 180, 200, 205, 214, 220, 231, 235, 243, 252, 259, 280, 302, 306, 311, 324, 392, 401, 411, 447, 485, 520, 547, 559, 714, 715, 784, 810, 869, 875, 888, 894, 3561, 3583]}, "dispersion_cm-1": {"(ζ, 0, 0)": {"ζ = 0": [0, 0, 0, 89, 94, 96, 105, 118, 135, 139, 163, 172, 179, 184, 210, 222, 235, 237, 245, 248, 254, 265, 278, 291, 296, 313, 342, 385, 402, 428, 444, 489, 503, 521, 576, 673, 758, 769, 819, 849, 882, 901, 905, 3559, 3582], "ζ = 1/4*": [32, 49, 64, 80, 90, 97, 107, 109, 138, 142, 150, 170, 181, 195, 206, 222, 230, 232, 235, 245, 250, 265, 283, 291, 302, 314, 331, 394, 401, 413, 455, 476, 514, 531, 574, 685, 744, 773, 820, 854, 883, 893, 900, 3560, 3582], "ζ = 1/2": [54, 61, 68, 76, 91, 105, 110, 116, 126, 145, 154, 163, 180, 200, 205, 214, 220, 231, 235, 243, 252, 259, 280, 302, 306, 311, 324, 392, 401, 411, 447, 485, 520, 547, 559, 714, 715, 784, 810, 869, 875, 888, 894, 3561, 3583]}, "(0, ζ, 0)": {"ζ = 0": [0, 0, 0, 89, 94, 96, 105, 118, 135, 139, 161, 172, 184, 184, 210, 222, 237, 238, 245, 248, 248, 266, 278, 291, 294, 313, 346, 385, 408, 415, 444, 489, 490, 576, 619, 673, 712, 795, 819, 849, 879, 884, 901, 3559, 3561], "ζ = 1/4*": [23, 34, 58, 81, 90, 100, 107, 117, 134, 144, 156, 172, 186, 192, 207, 223, 230, 235, 238, 244, 249, 268, 280, 289, 300, 313, 336, 387, 402, 408, 449, 486, 513, 567, 612, 683, 714, 795, 813, 851, 878, 879, 902, 3559, 3560], "ζ = 1/2": [52, 54, 62, 80, 96, 97, 109, 115, 125, 147, 161, 170, 190, 204, 205, 216, 220, 224, 238, 247, 253, 262, 275, 298, 304, 316, 325, 379, 402, 407, 450, 494, 528, 558, 606, 690, 718, 799, 803, 856, 871, 879, 902, 3560, 3560]}, "(0, 0, ζ)": {"ζ = 0": [0, 0, 0, 89, 94, 97, 105, 120, 135, 139, 161, 172, 183, 184, 210, 226, 237, 238, 244, 248, 255, 276, 278, 291, 302, 313, 349, 384, 385, 444, 459, 489, 503, 521, 576, 673, 703, 815, 819, 849, 861, 896, 901, 3559, 3563], "ζ = 1/4*": [17, 24, 51, 88, 90, 93, 107, 124, 131, 140, 154, 170, 178, 195, 203, 229, 234, 239, 245, 247, 257, 275, 279, 290, 298, 321, 349, 372, 391, 446, 459, 487, 506, 521, 575, 667, 706, 814, 820, 849, 859, 897, 902, 3559, 3563], "ζ = 1/2": [24, 38, 79, 81, 85, 98, 111, 116, 132, 143, 145, 167, 178, 191, 211, 225, 235, 237, 248, 248, 257, 275, 283, 287, 296, 328, 350, 363, 393, 448, 459, 486, 512, 518, 573, 661, 708, 815, 820, 850, 856, 898, 903, 3559, 3563]}}, "density_of_states": {"bin_width_cm-1": 200, "percent_of_modes": [31, 33, 13, 7, 11, 0, 0, 0, 0, 0, 0, 0, 0, 0, 0, 0, 0, 4]}, "mean_frequency_cm-1": 500, "mean_frequency_by_element_cm-1": {"U": 154, "O": 389, "H": 1574}, "debye_temperature_of_the_mean_frequency_K": 959, "widest_gap_cm-1": 2609, "branch_groups": [{"branches": 35, "range_cm-1": [0, 645], "kinetic_energy_percent": {"O": 69, "U": 25}}, {"branches": 4, "range_cm-1": [661, 831], "kinetic_energy_percent": {"O": 91}}, {"branches": 4, "range_cm-1": [849, 948], "kinetic_energy_percent": {"O": 50, "H": 45}}, {"branches": 2, "range_cm-1": [3557, 3583], "kinetic_energy_percent": {"H": 94}}], "zero_point_energy_meV_per_atom": 92.9, "vibrational_free_energy_meV_per_atom": {"50 K": 93, "100 K": 90, "200 K": 79, "298 K": 61, "600 K": -30, "1000 K": -202}, "vibrational_entropy_J_per_K_mol_atoms": {"50 K": 2.1, "100 K": 6.4, "200 K": 14.6, "298 K": 21.3, "600 K": 35.4, "1000 K": 47.0}, "isochoric_heat_capacity_J_per_K_mol_atoms": {"50 K": 3.8, "100 K": 8.9, "200 K": 15.0, "298 K": 18.2, "600 K": 21.9, "1000 K": 23.3}, "isochoric_specific_heat_at_298_K_J_per_g_K": 0.311, "mean_on_site_force_constant_N_per_m": {"U": 690, "O": 231, "H": 257}, "rms_displacement_along_one_axis_at_298_K_Å": {"U": 0.082, "O": 0.118, "H": 0.2}, "rms_displacement_along_one_axis_at_0_K_Å": {"U": 0.028, "O": 0.065, "H": 0.153}, "rms_displacement_by_axis_at_298_K_Å": {"U": {"a": 0.074, "b": 0.083, "c": 0.086}, "O": {"a": 0.113, "b": 0.122, "c": 0.119}, "H": {"a": 0.154, "b": 0.276, "c": 0.171}}}, "ground_state": {"method": "r²SCAN", "program": "dft", "energy_above_hull_meV_per_atom": 0, "magnetic_order": "none"}, "notes_on_the_results": {"notes": ["The zone's boundary is listed only where a wave doubles the cell. The softest mode there has 82% of its kinetic energy on U and 18% on O, and moves the atoms mostly along b. O moves furthest.", "The remaining notes are on the crystal's structure and ground state.", "Only estimates put some other structures of this formula higher, so one may still be lower. They rest on stored DFT results in the DFT code's r²SCAN+rVV10, shifted by a fit to the scale of the DFT code's r²SCAN. Only the shift depends on structures that a learned potential relaxed."]}, "run_times": {"this_property": ["r²SCAN single point, 217 runs: from 7 s (15 atoms, 144 k-points) to 42 s (30 atoms, 72 k-points) on 16 vCPUs (AMD EPYC), summing to 87 min.", "r²SCAN DFPT permittivity and Born charges with their ground state (15 atoms, 75 k-points, 144-point k-mesh for the field's response in a reduced basis, 600-point k-mesh for the sum of the electric susceptibility): 3.3 min on 16 vCPUs (AMD EPYC).", "phonopy, phonon spectrum and thermal properties from given force constants (15 atoms): 7 s on 4 vCPUs (AMD EPYC).", "phonopy, phonon density of states from given force constants (15 atoms): 4 s on 4 vCPUs (AMD EPYC).", "phonopy, phonon dispersion from given force constants (15 atoms): 2 s on 4 vCPUs (AMD EPYC).", "Together these used 24 vCPU-hours."]}}